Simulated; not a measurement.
{"formula": "LaCoSi3", "space_group": "Cmmm", "property": "relaxed structure and formation energy", "method": {"name": "r²SCAN", "program": "dft", "known_error": "On magnetic metals in our tests, it missed measured formation enthalpies by 0.08 eV per atom and volumes by 2% on average. Its competing phases and elements may have used any of our builds. Put on one zero, their energies agreed within 0.13 meV per atom in nine of ten, but about one magnetic run in fifty ended in another state."}, "notes": ["A learned potential took the relaxation's first steps, and DFT finished it. No distortion of lower symmetry was looked for, except any that an order of spins or orbitals brings, so the crystal may be unstable against one.", "The hull is built from a list of measured and predicted phases of these elements, in the same method. Most of those were relaxed by a learned potential and then loosely by DFT, which in a few left the potential's cell as it was.", "In our tests the cohesive energies of 22 transition metals missed by 0.4 eV per atom on average, and a compound carries its elements' errors in proportion.", "The states at the Fermi level are averaged over about 0.1 eV.", "A label such as Si1 counts that element's sites, in the structure's order.", "The formation energy is relative to double hcp La, ferromagnetic fcc Co (lower in r²SCAN than its usual form) and diamond Si.", "r²SCAN puts the magnetic metals Cr, Fe and Co too low in energy beside many of their compounds, so one that has been made can seem unstable, most of all where that element is among its competing phases. In our tests, the formation energies of CoSb, Co₂P, Zr₂Co, HfCo₂, FeGe, FeSi and Cr₃Si lay about 0.1 to 0.2 eV per atom above measured ones, but those of Pt's alloys with Cr or Fe (CrPt₃, FePt, FePt₃ and Fe₃Pt) lay about as far below."], "caution": "Some of these results are doubtful; see the notes after them.", "structure": {"cell": {"a": 4.057, "b": 21.3, "c": 4.145}, "sites": [["La", "4i", 0, 0.1677, 0], ["Co", "4j", 0, 0.3949, 0.5], ["Si", "4i", 0, 0.4447, 0], ["Si", "4j", 0, 0.0555, 0.5], ["Si", "4j", 0, 0.2847, 0.5]], "relaxed_in": "r²SCAN", "before_relaxation": {"source": "a guess, made by putting other elements into a structure that a learned potential had relaxed, and scaling its cell", "space_group": "Cmmm", "cell": {"a": 4.016, "b": 21.603, "c": 4.034}, "sites": [["La", "4i", 0, 0.1683, 0], ["Co", "4j", 0, 0.3891, 0.5], ["Si", "4i", 0, 0.4433, 0], ["Si", "4j", 0, 0.0568, 0.5], ["Si", "4j", 0, 0.2832, 0.5]]}}, "values": {"formation_energy_eV_per_atom": -0.518, "energy_above_hull_meV_per_atom": 102, "cohesive_energy_eV_per_atom": 5.05, "band_gap_eV": 0.0, "states_at_fermi_level_per_eV_per_atom": 0.45, "unenhanced_sommerfeld_coefficient_mJ_per_K2_per_mol_of_atoms": 1.05, "density_g_per_cm3": 5.23, "volume_Å3_per_atom": 17.91, "magnetic_order": "antiferromagnetic", "kind_of_order_is_decided_in_this_method": false, "net_moment_μB_per_formula_unit": 0.0, "dimensions_of_bonding": 3, "is_polar": false, "nearest_neighbours_Å": {"Co–Si": 2.29, "La–Si": 3.07}, "neighbours": {"La": "10 Si at 3.07 to 3.24 Å and 4 Co at 3.19 Å", "Co": "5 Si (2 at 2.29, 2 at 2.33 and 1 at 2.35 Å) and 4 La at 3.19 Å", "Si1": "2 Co at 2.33 Å, 1 Si at 2.35 Å and 2 La at 3.14 Å [4 more Si at 2.90 Å]", "Si2": "2 Co at 2.29 Å, 1 Si at 2.36 Å and 2 La at 3.16 Å [4 more Si at 2.90 Å]", "Si3": "1 Co at 2.35 Å, 2 Si at 2.51 Å and 6 La (4 at 3.07 and 2 at 3.24 Å)"}, "lowest_mixture_of_other_formulas": [{"formula": "La6Si11", "space_group": "P2_1/c", "share_of_atoms": 0.567, "formation_energy_eV_per_atom": -0.733, "structure_is_by_analogy": true}, {"formula": "CoSi", "space_group": "P2_13", "share_of_atoms": 0.333, "formation_energy_eV_per_atom": -0.479, "structure_is_from": "the Materials Project"}, {"formula": "CoSi2", "space_group": "Fm-3m", "share_of_atoms": 0.1, "formation_energy_eV_per_atom": -0.401, "structure_is_from": "the Materials Project"}], "energy_above_that_mixture_meV_per_atom": 97}, "notes_on_the_results": {"notes": ["The crystal lies 102 meV per atom above another structure of this formula, one from the Materials Project in space group I4mm. That structure has a formation energy of −0.620 eV per atom and 16.7 Å³ per atom, and is listed with 5 atoms in its primitive cell. On its own mesh of k-points, that structure's gap is zero in r²SCAN. The Materials Project or the COD lists a sample in that space group.", "The magnetic order is undecided, since the lowest states are too close to rank with confidence. DFT often gives a metal weak moments that the real one lacks, so this one's may not be real."]}, "run_times": {"relaxation_and_ground_state": ["The learned potential PET-OMat, first guess at the structure, which DFT may not use (10 atoms): 7 s on 4 vCPUs (Intel Xeon).", "r²SCAN single point, 7 runs (10 atoms): from 18 s (243 k-points, light settings) to 38 s (288 k-points, spin-polarised, light settings) on 4 vCPUs (Intel Xeon), summing to 3.1 min.", "r²SCAN single point, 12 runs (spin-polarised): from 5 s (20 atoms, 135 k-points, light settings) to 37 s (20 atoms, 100 k-points, light settings) on 16 vCPUs, summing to 3.7 min.", "r²SCAN relaxation, 3 runs (spin-polarised): from 11 s (10 atoms, 480 k-points, 4 steps) to 35 s (20 atoms, 240 k-points, 5 steps) on 16 vCPUs, summing to 69 s.", "r²SCAN single point (10 atoms, 243 k-points, spin-polarised, light settings): 5.0 min on 4 vCPUs (Intel Xeon).", "r²SCAN single point with band energies (20 atoms, 240 k-points, bands at 193 k-points, spin-polarised): 32 s on 16 vCPUs (AMD EPYC).", "Together these used 2.0 vCPU-hours."]}}